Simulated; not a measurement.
{"title": "HF breaking the Si–N back bond of (*N)(*O)₂Si(NH₂), with a neighbouring group of the surface as the proton's relay, on amorphous Si₂N₂O with 1.7 NH₂, 3.4 OH and 3.4 NH per nm², at site 2", "sort": "cleavage of a back bond", "process": "chemical etching, by neutral molecules or atoms in a vacuum, with no ions, light or solvent", "equation": "(*N)(*O)₂Si(NH₂) + HF(g) → (*O)₂SiF(NH₂) + *NH", "notation": "A star marks an atom that is bound to the rest of the solid, a dot a dangling bond, and (g) one molecule or atom in the gas.", "surface": "amorphous Si₂N₂O with 1.7 NH₂, 3.4 OH and 3.4 NH per nm². The values are those of this slab's site 2 alone, and a glass's other sites can differ widely, even with the same formula.", "molecules": ["HF, hydrogen fluoride"], "series": [{"series": "A molecule breaks one of a surface atom's bonds (the etchant: HF; the surface: amorphous Si₂N₂O with 1.7 NH₂, 3.4 OH and 3.4 NH per nm²; the site: 2; the bond: to *N (a back bond); the atom's end groups: (NH₂); the atom's bonds to the solid: 3)", "what_changes": "the proton's relay", "here": "a group of the surface"}, {"series": "A molecule breaks one of a surface atom's bonds (the etchant: HF; the proton's relay: a group of the surface; the surface: amorphous Si₂N₂O with 1.7 NH₂, 3.4 OH and 3.4 NH per nm²; the site: 2; the atom's end groups: (NH₂); the atom's bonds to the solid: 3; the kind of bond: one to the solid)", "what_changes": "the bond", "here": "to *N (a back bond)"}, {"series": "A molecule breaks one of a surface atom's bonds (the etchant: HF; the proton's relay: a group of the surface; the surface: amorphous Si₂N₂O with 1.7 NH₂, 3.4 OH and 3.4 NH per nm²; the site: 2; the bond: to *N (a back bond); the atom's bonds to the solid: 3)", "what_changes": "the atom's end groups", "here": "(NH₂)"}, {"series": "A molecule breaks one of a surface atom's bonds (the etchant: HF; the proton's relay: a group of the surface; the atom's end groups: (NH₂); the atom's bonds to the solid: 3; the kind of bond: one to the solid)", "what_changes": "the surface and its site, and where an atom has unlike bonds the one that breaks", "here": "amorphous Si₂N₂O with 1.7 NH₂, 3.4 OH and 3.4 NH per nm²; site 2; (*N)(*O)₂Si(NH₂); bond to *N (a back bond)"}], "method": {"slab": "The slab was cut from a glass that learned NEP potentials quenched from the melt, and that r²SCAN+rVV10 relaxed to zero stress. Its lower part is held, and the cut bonds there are capped with H. The learned PET-MAD-S 1.6 annealed both the glass and the slab's top, and r²SCAN+rVV10 then chose among several forms. For this record DFT relaxed all but the 43 held atoms of the slab's 115 (Si₃₅N₃₈H₂₄O₁₈), in a periodic cell of 10.92 by 10.79 Å at 90° (1.18 nm²) that is 25 Å high. The cell's sides and the held atoms' places were set beforehand, with our DFT code, another plane-wave PAW code.", "dft": "Plane-wave PAW DFT in VASP 6.6.1, with a cutoff of 500 eV, the Γ point alone, Gaussian smearing of 0.01 eV and a dipole correction. Each gas is one molecule in a box, at the same cutoff. The PAW datasets are VASP's F_GW_new, H_GW, N_GW_new, O_GW_new and Si, whose projectors are applied in real space on slabs. Structures were converged on r²SCAN+rVV10's own forces, to 0.03 eV/Å unless a doubt says otherwise, by our optimiser, in which a learned potential only chooses the next point. A few later relaxations took BFGS steps instead. Each energy is then a single point from a fresh start, with its total moment held at a whole number. Where a closed shell on a slab had orbitals that polarise easily, or a narrow gap, a start with opposed moments was tried too, and a triplet if that won, if the gap was narrow or, in r²SCAN+rVV10, if one atom had filled and empty levels close together. A molecule with a small gap was tried at other total moments. Other methods began from r²SCAN+rVV10's moments, and on a slab kept an open shell's total. The lowest state is given, and that search can miss a lower one. The values in HSE06-D3(BJ), rev-vdW-DF2 and RPBE are such single points on r²SCAN+rVV10's structures, and not those methods' own minima or saddles. RPBE has no dispersion term, so can put a state that dispersion binds, as it does a large adsorbed molecule, far too high. Short launches in RPBE start each run, seed its spins, and print the charges of r²SCAN+rVV10's orbitals, which they then hold still. Their energies and forces, of which VASP can warn, aren't used. HSE06's exact exchange is on VASP's coarser grid (PRECFOCK = Fast), which by an estimate puts about 1% of such cases off by 0.02 to 0.05 eV, or over 10% of a small value.", "search": "Paths were searched with the potential PET-MAD (PET-MAD-S 1.6, learned from r²SCAN without spin), with D3(BJ) added. From 2 choices of reacting atoms it relaxed 151 poses with the bonds half made, tried to climb from 2 of them to saddles, and drove the bonds from 16 other starts, and found 12 paths, repeats included. 3 of the lowest paths were then tried in DFT. The record gives one that runs downhill from the gas if there is one, and otherwise the lowest, preferring those without side reactions. Each saddle has a negative curvature in DFT, and was followed down on both sides. A lower path, or another reaction altogether, may exist. Any barrier between the gas and the path's start wasn't searched for in DFT. Beside those counts, a second search from 22 new starts, with another learned potential, offered DFT one further path. The lowest product was also sought by a second search, from new starts. Paths were only sought at the bonds that have a relay nearby, but products at any of the site's like bonds. Adsorbed forms were then sought again, by 114 relaxations on PET-MAD, this time also keeping those in which a proton passes to a base. Some began on the nearby NH₂ groups, which was only tried for hydrogen halides. DFT relaxed none of the new forms. DFT also relaxed an adsorbed form that an earlier search had met on this surface, for this step or another. That gave the adsorbed complex.", "zero_point_terms": "They are harmonic, from the vibrations of 14 atoms at and around the reacting bonds, with all the others held. DFT's are from central differences of 0.03 Å, which soften the turning of an X–H, so that a free H₂'s or HF's reads up to about 200i cm⁻¹. "}, "known_errors": ["Where 17 saddles from the same search were set against experiments, mostly for small molecules on silicon and metals, r²SCAN+rVV10's energy from the gas was off by 0.38 eV on average (70% of their mean size), and too low in 16. Against seven measured activation energies of eliminations from silanes, halodisilanes and germanes in the gas, r²SCAN+rVV10 with zero-point terms was off by 0.18 eV on average (8%), and missed our mark on the changes between like reactions (0.28 eV off, or about 100% of their mean size). On those molecules ωB97M-V (7%) and CCSD(T) (5%) met our marks. The highest step of one atom's removal didn't predict the measured activation energies of eight whole etches of Si and SiO₂, and missed our mark. Three of those, all by halogens or their atoms, had a stage for which no path to a stable product was found, and the other five were off by 0.8 eV on average (about 80%). These checks, and any counts of repeated searches, are from calculations in our DFT code, another code. The quickest 26 of 28 steps that were searched afresh in both codes had the same sort of outcome, though in one a search found only a part of the path. Their r²SCAN+rVV10 barriers and other energies differed by a mean 0.018 eV (under 2%), and by at most 0.05 eV but for two reaction energies (0.13 and 0.28 eV), whose searches probably found different products. The other 2 weren't compared.", "In a random 44 steps with a whole barrier, a harder search from another seed moved that by a mean 0.04 eV (3%), and lowered no highest saddle by over 0.05 eV, but in two it found only a barrier 0.3 or 0.5 eV (5 or 48%) higher. Of eight with a partial or stray path, it lowered one by 1.05 eV (75% of those barriers' mean). Of 11 with no barrier, it gave a saddle in one. ", "Energies are electronic ones, extrapolated to no smearing, with no zero-point, thermal or entropy terms and no spin–orbit coupling. They hold for this slab and coverage, and the slab's size wasn't varied for this case.", "A lower adsorbed form may still lie nearby. "], "doubts": ["This is one patch of 1.2 nm² of one glass, whose sites differ from each other and from other patches'. Its top has tetrahedra that share an edge, which may be unusually reactive.", "Some of these results are doubtful; see the notes after them."], "reacting_bonds": {"mechanism_searched": "The reacting Si atom gains F, and the N atom from which it parts gains H. The proton goes by way of a neighbouring group of the surface, which takes it and gives up one of its own.", "site_and_mechanism": "by a relay", "bonds_to_form": ["Si84–F116", "O111–H117", "N77–H112"], "bonds_to_break": ["F116–H117", "O111–H112", "Si84–N77"]}, "outcome": "Two saddles were found on the path.", "values": [{"quantity": "barrier, for a part of the step", "definition": "The energy of saddle 1 less that of the adsorbed complex. It's the path's largest rise from a minimum to a later saddle. The path itself starts 0.32 eV above the latter, and no barrier between those two was calculated.", "eV": {"r²SCAN+rVV10": 0.65, "HSE06-D3(BJ)": 0.72, "rev-vdW-DF2": 0.6, "RPBE": 0.69}, "agreement": "The slab's 3 methods with dispersion span 0.12 eV, or 18% of r²SCAN+rVV10's value.", "zero_point_term_to_add_eV": {"r²SCAN+rVV10": -0.11}}, {"quantity": "saddle's energy from the gas, for a part of the step", "definition": "The energy of saddle 1 less that of the reactants apart. It's negative where the saddle lies below the gas's level.", "eV": {"r²SCAN+rVV10": -0.34, "HSE06-D3(BJ)": -0.2, "rev-vdW-DF2": -0.34, "RPBE": 0.09}, "agreement": "The slab's 3 methods with dispersion agree on the sign, and span 0.14 eV, or 41% of r²SCAN+rVV10's value. RPBE, without dispersion, has the opposite sign to r²SCAN+rVV10.", "zero_point_term_to_add_eV": {"r²SCAN+rVV10": -0.02}}, {"quantity": "reverse barrier, for a part of the step", "definition": "The energy of saddle 1 less that of intermediate 2. It's the largest such rise on the way back from the path's end.", "eV": {"r²SCAN+rVV10": 0.38, "HSE06-D3(BJ)": 0.34, "rev-vdW-DF2": 0.3, "RPBE": 0.27}, "agreement": "The slab's 3 methods with dispersion span 0.08 eV, or 21% of r²SCAN+rVV10's value.", "zero_point_term_to_add_eV": {"r²SCAN+rVV10": -0.19}}, {"quantity": "adsorption energy", "definition": "The energy of the adsorbed complex less that of the reactants apart. It's negative where the gas binds, before it reacts. Only places near the reacting sites were searched.", "eV": {"r²SCAN+rVV10": -0.99, "HSE06-D3(BJ)": -0.92, "rev-vdW-DF2": -0.94, "RPBE": -0.61}, "agreement": "The slab's 3 methods with dispersion agree on the sign, and span 0.07 eV, or 7% of r²SCAN+rVV10's value. RPBE, without dispersion, has the same sign as r²SCAN+rVV10.", "zero_point_term_to_add_eV": {"r²SCAN+rVV10": 0.09}}, {"quantity": "reaction energy", "definition": "The energy of the path's end less that of the reactants apart. It's negative where the step releases energy. The product is the minimum in which this path ends, and may not be the lowest.", "eV": {"r²SCAN+rVV10": -0.56, "HSE06-D3(BJ)": -0.42, "rev-vdW-DF2": -0.44, "RPBE": -0.08}, "agreement": "The slab's 3 methods with dispersion agree on the sign, and span 0.14 eV, or 25% of r²SCAN+rVV10's value. RPBE, without dispersion, has the same sign as r²SCAN+rVV10.", "zero_point_term_to_add_eV": {"r²SCAN+rVV10": 0.14}}, {"quantity": "reaction energy to the lowest product found", "definition": "The same equation's energy, to the lowest product found, which another step's search on this surface had reached, and DFT relaxed again here. No path to that product was calculated. This case's series take this value. In it N77 is bonded to H117, Si64 and Si72; Si84 is bonded to O74, F116, O78 and N113; F116 is bonded to Si84; H117 is bonded to N77.", "eV": {"r²SCAN+rVV10": -0.81, "HSE06-D3(BJ)": -0.68, "rev-vdW-DF2": -0.6, "RPBE": -0.12}, "agreement": "The slab's 3 methods with dispersion agree on the sign, and span 0.21 eV, or 26% of r²SCAN+rVV10's value. RPBE, without dispersion, has the same sign as r²SCAN+rVV10."}], "notes": ["Where two minima follow each other on the path, the saddle between them wasn't located. They can differ in conformation or in bonding.", "No rate is given, since the barrier or the vibrations that were calculated don't support one."], "states": {"about": "All of these are r²SCAN+rVV10's, unless a key names another method. An atom's number is its place in the cell, and a bonded neighbour is any atom within about 1.3 times the sum of the covalent radii, which at a saddle can be a mere contact. Energies count from the surface before the step, with any arriving gas far away. An imaginary wavenumber is from DFT's curvature along a direction that the optimiser's model gave, so its size is roughly a lower limit. Stiff vibrations are the harmonic ones above 1300 cm⁻¹, of the atoms around the reacting bonds alone. A slab's gap and edges are those of the whole thin slab at its k-points, surface states and underside included, so they aren't the material's own. Where a molecule has no bound empty level, its LUMO is a state of its box. The dipole is the whole cell's, and is positive where its positive end is on top. Bader's charges are from VASP's smooth valence density, in basins that critic2 found, and in tests lay up to 0.23 e from those of our DFT code (about 6% of Si's, and 10% of H's). ", "in_order": [{"state": "the surface before the step", "is": "a minimum", "lengths_Å": {"N77–H112": 2.07, "O111–H112": 0.97, "Si84–N77": 1.72}, "stiff_vibrations_per_cm": [1572, 3529, 3575, 3615], "bonded_neighbours_Å": {"N77": "Si84 1.72, Si64 1.74, Si72 1.78", "Si84": "O74 1.63, O78 1.64, N113 1.71, N77 1.72", "O111": "H112 0.97, Si82 1.62", "H112": "O111 0.97"}, "bader_charges_e": {"N77": -2.32, "Si84": 3.19, "O111": -1.5, "H112": 0.67}, "gap_eV": {"r²SCAN+rVV10": 4.44, "HSE06-D3(BJ)": 5.19}, "band_edges_from_the_vacuum_eV": {"r²SCAN+rVV10": {"highest_filled": -5.58, "lowest_empty": -1.14}, "HSE06-D3(BJ)": {"highest_filled": -6.25, "lowest_empty": -1.06}}, "dipole_e_Å": -0.11}, {"state": "the arriving gas", "is": "a molecule of HF", "lengths_Å": {"F116–H117": 0.92}, "stiff_vibrations_per_cm": [4055], "bonded_neighbours_Å": {"F116": "H117 0.92", "H117": "F116 0.92"}, "bader_charges_e": {"F116": -0.77, "H117": 0.77}, "homo_lumo_gap_eV": {"r²SCAN+rVV10": 9.72, "HSE06-D3(BJ)": 10.73}}, {"state": "the adsorbed complex", "is": "a minimum off the path, the lowest that was found with the gas whole, which may lie at another site", "energy_eV": -0.99, "lengths_Å": {"F116–H117": 1.03, "H117–N113": 1.49, "F116–H110": 1.73}, "stiff_vibrations_per_cm": [1582, 2158, 3451, 3531, 3594], "bonded_neighbours_Å": {"H110": "O109 0.98", "N113": "H115 1.02, H114 1.02, Si84 1.76", "F116": "H117 1.03", "H117": "F116 1.03"}, "bader_charges_e": {"H110": 0.71, "N113": -1.62, "F116": -0.8, "H117": 0.7, "sum over the atoms from the gas": -0.1}, "gap_eV": {"r²SCAN+rVV10": 4.46, "HSE06-D3(BJ)": 5.26}, "dipole_e_Å": -0.23}, {"state": "the path's start", "is": "a minimum", "energy_eV": -0.67, "lengths_Å": {"Si84–F116": 3.39, "O111–H117": 1.61, "N77–H112": 1.97, "F116–H117": 0.96, "O111–H112": 0.99, "Si84–N77": 1.74}}, {"state": "saddle 1", "is": "a saddle", "energy_eV": -0.34, "lengths_Å": {"Si84–F116": 3.18, "O111–H117": 1.43, "N77–H112": 1.18, "F116–H117": 1.01, "O111–H112": 1.38, "Si84–N77": 1.79}, "angles_deg": {"H117–F116–Si84": 83, "N77–Si84–F116": 82, "F116–H117–O111": 171, "H112–O111–H117": 90, "O111–H112–N77": 165, "Si84–N77–H112": 109}, "imaginary_wavenumber_per_cm": 433, "stiff_vibrations_per_cm": [1373, 1552, 1563, 2397, 3520, 3622], "bonded_neighbours_Å": {"N77": "H112 1.18, Si84 1.79, Si64 1.80, Si72 1.84", "Si84": "O74 1.62, O78 1.62, N113 1.68, N77 1.79", "O111": "Si82 1.60", "H112": "N77 1.18", "F116": "H117 1.01", "H117": "F116 1.01"}, "bader_charges_e": {"N77": -2.18, "Si84": 3.18, "O111": -1.49, "H112": 0.56, "F116": -0.82, "H117": 0.74, "sum over the atoms from the gas": -0.09}, "gap_eV": {"r²SCAN+rVV10": 4.5, "HSE06-D3(BJ)": 5.28}, "dipole_e_Å": -0.4}, {"state": "intermediate 1", "is": "a minimum", "energy_eV": -0.35, "lengths_Å": {"Si84–F116": 3.06, "O111–H117": 1.34, "N77–H112": 1.09, "F116–H117": 1.05, "O111–H112": 1.6, "Si84–N77": 1.81}}, {"state": "intermediate 2", "is": "a minimum", "energy_eV": -0.72, "lengths_Å": {"Si84–F116": 1.76, "O111–H117": 0.98, "N77–H112": 1.03, "F116–H117": 1.83, "O111–H112": 1.97, "Si84–N77": 1.9}, "stiff_vibrations_per_cm": [1573, 3290, 3549, 3560, 3656], "bonded_neighbours_Å": {"N77": "H112 1.03, Si64 1.81, Si72 1.84, Si84 1.90", "Si84": "O78 1.67, O74 1.70, N113 1.72, N77 1.90, F116 1.76", "O111": "H117 0.98, Si82 1.63", "H112": "N77 1.03", "F116": "Si84 1.76", "H117": "O111 0.98"}, "bader_charges_e": {"N77": -2.05, "Si84": 3.21, "O111": -1.5, "H112": 0.49, "F116": -0.87, "H117": 0.69, "sum over the atoms from the gas": -0.18}, "gap_eV": {"r²SCAN+rVV10": 4.44, "HSE06-D3(BJ)": 5.23}, "dipole_e_Å": -0.24}, {"state": "saddle 2", "is": "a saddle", "energy_eV": -0.56, "lengths_Å": {"Si84–F116": 1.63, "O111–H117": 0.96, "N77–H112": 1.02, "F116–H117": 2.73, "O111–H112": 2.13, "Si84–N77": 2.43}, "angles_deg": {"H117–F116–Si84": 129, "N77–Si84–F116": 73, "F116–H117–O111": 120, "H112–O111–H117": 80, "O111–H112–N77": 146, "Si84–N77–H112": 93}, "stiff_vibrations_per_cm": [1587, 3449, 3461, 3536, 3826], "bonded_neighbours_Å": {"N77": "H112 1.02, Si64 1.74, Si72 1.79", "Si84": "O74 1.62, O78 1.64, F116 1.63, N113 1.76", "O111": "H117 0.96, Si82 1.64", "H112": "N77 1.02", "F116": "Si84 1.63", "H117": "O111 0.96"}, "bader_charges_e": {"N77": -2.0, "Si84": 3.21, "O111": -1.46, "H112": 0.48, "F116": -0.87, "H117": 0.66, "sum over the atoms from the gas": -0.21}, "gap_eV": {"r²SCAN+rVV10": 4.41, "HSE06-D3(BJ)": 5.16}, "dipole_e_Å": -0.08}, {"state": "the path's end", "is": "a minimum", "energy_eV": -0.56, "lengths_Å": {"Si84–F116": 1.62, "O111–H117": 0.96, "N77–H112": 1.01, "F116–H117": 2.84, "O111–H112": 2.17, "Si84–N77": 2.6}, "stiff_vibrations_per_cm": [1585, 3446, 3518, 3536, 3833], "bonded_neighbours_Å": {"N77": "H112 1.01, Si64 1.73, Si72 1.77", "Si84": "O74 1.61, O78 1.63, F116 1.62, N113 1.75", "O111": "H117 0.96, Si82 1.64", "H112": "N77 1.01", "F116": "Si84 1.62", "H117": "O111 0.96"}, "bader_charges_e": {"N77": -2.02, "Si84": 3.22, "O111": -1.46, "H112": 0.49, "F116": -0.87, "H117": 0.65, "sum over the atoms from the gas": -0.21}, "gap_eV": {"r²SCAN+rVV10": 4.37, "HSE06-D3(BJ)": 5.09}, "dipole_e_Å": -0.02}]}, "structures": {"about": "Positions in Å of the reacting groups and the atoms that hold them, with the vacuum along +z. The minima and saddles are r²SCAN+rVV10's. The slab is periodic in its plane, so two bonded atoms may be printed a cell apart.", "the path's start": "Si64 3.67 3.38 13.59; Si72 3.24 1.14 14.41; O74 6.59 1.04 14.68; N77 4.35 2.44 14.89; O78 6.73 3.76 14.90; Si82 2.25 5.04 15.42; Si84 6.01 2.39 15.40; O111 2.92 4.17 16.66; H112 3.32 3.34 16.32; N113 6.30 2.20 17.06; F116 5.23 5.07 17.33; H117 4.33 4.80 17.14", "saddle 1": "Si64 3.63 3.41 13.55; Si72 3.20 1.12 14.41; O74 6.54 1.09 14.64; N77 4.29 2.50 14.96; O78 6.73 3.77 14.88; Si82 2.29 5.00 15.45; Si84 6.02 2.42 15.42; O111 3.01 4.06 16.52; H112 3.70 3.10 15.80; N113 6.31 2.19 17.06; F116 5.18 4.88 17.24; H117 4.24 4.59 17.01", "saddle 2": "Si64 3.67 3.36 13.62; Si72 3.22 1.10 14.36; O74 6.58 1.03 14.70; N77 4.32 2.39 14.91; O78 6.98 3.73 15.17; Si82 2.23 5.04 15.49; Si84 6.59 2.26 15.77; O111 2.70 4.15 16.77; H112 3.95 2.73 15.80; N113 7.92 1.62 16.74; F116 5.62 2.58 17.03; H117 3.54 4.35 17.20", "the path's end": "Si64 3.65 3.37 13.59; Si72 3.22 1.11 14.34; O74 6.61 1.04 14.72; N77 4.30 2.40 14.86; O78 7.08 3.72 15.25; Si82 2.23 5.04 15.48; Si84 6.72 2.23 15.81; O111 2.71 4.15 16.76; H112 4.02 2.73 15.78; N113 8.00 1.57 16.80; F116 5.66 2.50 17.00; H117 3.54 4.38 17.20"}, "notes_on_the_results": {"doubts": ["F116–H117 parted between intermediate 1 and intermediate 2, where no saddle was located, so the saddles given are those of other parts of the step."]}, "run_times": ["search for the lowest product with the learned potential PET-MAD and D3(BJ), 2 runs (117 atoms): 488 to 554 s each on 16 vCPUs (AMD EPYC).", "search for the step's paths with the learned potential PET-MAD and D3(BJ) (117 atoms): 4,996 s on 16 vCPUs (AMD EPYC).", "starts for a second search with the learned potential PET-MAD and D3(BJ) (117 atoms): 534 s on 8 vCPUs (AMD EPYC).", "searches for saddles and their ends with a learned potential, and not DFT (117 atoms): 134 s on one shared H100.", "single points on a second search's paths with the learned potential PET-MAD and D3(BJ) (117 atoms): 82 s on 4 vCPUs (Intel Xeon).", "r²SCAN+rVV10 relaxation in VASP, with the learned potential PET-MAD choosing the steps, 13 runs (115 to 117 atoms): 186 to 668 s each on 32 vCPUs (AMD EPYC, Intel Xeon).", "r²SCAN+rVV10 single point in VASP, after a rough start in RPBE, 20 runs (115 to 117 atoms): 174 to 533 s each on 32 vCPUs (AMD EPYC, Intel Xeon).", "r²SCAN+rVV10 relaxation of a molecule in VASP, with the learned potential PET-MAD choosing the steps (2 atoms): 112 s on 8 vCPUs (AMD EPYC).", "r²SCAN+rVV10 single point of a molecule in VASP, after a rough start in RPBE (2 atoms): 94 s on 8 vCPUs (AMD EPYC).", "r²SCAN+rVV10 search for saddles and their ends in VASP, with the learned potential PET-MAD choosing the steps (117 atoms): 2,827 s on 32 vCPUs (AMD EPYC).", "first guesses at the step's saddles with the learned potential PET-MAD and D3(BJ) (117 atoms): 375 s on 16 vCPUs (AMD EPYC).", "relaxations with a learned potential, and not DFT (117 atoms): 68 s on one shared H100.", "checks of the proposed structures with the learned potential PET-MAD and D3(BJ) (117 atoms): 26 s on 8 vCPUs (AMD EPYC).", "r²SCAN+rVV10 relaxation in VASP, by BFGS steps (117 atoms): 801 s on 32 vCPUs (AMD EPYC).", "rev-vdW-DF2 single point in VASP, after a rough start in RPBE, 7 runs (115 to 117 atoms): 105 to 224 s each on 16 vCPUs (AMD EPYC, Intel Xeon).", "RPBE single point in VASP, after a rough start in RPBE, 7 runs (115 to 117 atoms): 103 to 199 s each on 16 vCPUs (AMD EPYC, Intel Xeon).", "HSE06-D3(BJ) single point in VASP, after a rough start in RPBE, 7 runs (115 to 117 atoms): 270 to 486 s each on 32 vCPUs (AMD EPYC, Intel Xeon).", "rev-vdW-DF2 single point of a molecule in VASP, after a rough start in RPBE (2 atoms): 34 s on 8 vCPUs (AMD EPYC).", "RPBE single point of a molecule in VASP, after a rough start in RPBE (2 atoms): 20 s on 8 vCPUs (AMD EPYC).", "HSE06-D3(BJ) single point of a molecule in VASP, after a rough start in RPBE (2 atoms): 30 s on 8 vCPUs (AMD EPYC).", "r²SCAN+rVV10 force constants by finite differences in VASP, 6 runs (115 to 117 atoms): 3,550 to 5,623 s each on 32 vCPUs (AMD EPYC).", "r²SCAN+rVV10 force constants by finite differences in VASP (2 atoms): 263 s on 8 vCPUs (AMD EPYC).", "search for adsorbed complexes with the learned potential PET-MAD and D3(BJ) (117 atoms): 733 s on 16 vCPUs (AMD EPYC)."]}